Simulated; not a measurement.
{"formula": "Cs8H3Br4Cl", "space_group": "R-3m", "property": "relaxed structure and formation energy", "method": {"name": "r²SCAN+rVV10", "program": "dft"}, "notes": ["A learned potential took the relaxation's first steps, and DFT finished it. No distortion of lower symmetry was looked for, except any that an order of spins or orbitals brings, so the crystal may be unstable against one.", "The hull is built from a list of measured and predicted phases of these elements, in the same method. Most of those were relaxed by a learned potential and then loosely by DFT, which in a few left the potential's cell as it was.", "A label such as Cs1 counts that element's sites, in the structure's order.", "The formation energy is relative to bcc Cs, H₂ molecules, solid Br₂ and Cl₂ molecules.", "Our list of phases has no other structure of this formula, so none was compared.", "The gap in r²SCAN+rVV10 is typically 20 to 30% too narrow, by our tests."], "caution": "Some of these results are doubtful; see the notes after them.", "values": {"formation_energy_eV_per_atom": -1.39, "energy_above_hull_meV_per_atom": 45, "cohesive_energy_eV_per_atom": 2.67, "band_gap_eV": 3.51, "density_g_per_cm3": 3.62, "volume_Å3_per_atom": 40.73, "magnetic_order": "none", "dimensions_of_bonding": 3, "is_polar": false, "nearest_neighbours_Å": {"Cs–H": 3.28, "Cs–Cl": 3.39, "Cs–Br": 3.51}, "neighbours": {"Cs1": "3 H at 3.30 Å and 3 Br at 3.59 Å [CsH₃Br₃ octahedron, uneven bonds, angles 85 to 95°]", "Cs2": "2 H at 3.28 Å, 1 Cl at 3.39 Å and 3 Br (1 at 3.51 and 2 at 3.61 Å) [CsH₂ClBr₃ octahedron, uneven bonds, angles 85 to 95°]", "H": "6 Cs (4 at 3.28 and 2 at 3.30 Å)", "Br1": "6 Cs at 3.51 Å", "Br2": "6 Cs (2 at 3.59 and 4 at 3.61 Å)", "Cl": "6 Cs at 3.39 Å"}, "lowest_mixture_of_other_formulas": [{"formula": "CsBr", "space_group": "Pm-3m", "share_of_atoms": 0.5, "formation_energy_eV_per_atom": -2.06, "structure_is_from": "the Materials Project"}, {"formula": "CsH", "space_group": "Pm-3m", "share_of_atoms": 0.375, "formation_energy_eV_per_atom": -0.3, "structure_is_from": "the Materials Project"}, {"formula": "CsCl", "space_group": "Pm-3m", "share_of_atoms": 0.125, "formation_energy_eV_per_atom": -2.341, "structure_is_from": "the Materials Project"}], "energy_above_that_mixture_meV_per_atom": 45}, "structure": {"cell": {"a": 9.71, "c": 23.945}, "sites": [["Cs", "6c", 0, 0, 0.2396], ["Cs", "18h", 0.1615, 0.8385, 0.0926], ["H", "9d", 0.5, 0, 0.5], ["Br", "3a", 0, 0, 0], ["Br", "9e", 0.5, 0, 0], ["Cl", "3b", 0, 0, 0.5]], "relaxed_in": "r²SCAN+rVV10", "before_relaxation": {"source": "a calculated one from the Alexandria database", "space_group": "R-3m", "cell": {"a": 9.935, "c": 24.521}, "sites": [["Cs", "6c", 0, 0, 0.2414], ["Cs", "18h", 0.1625, 0.8375, 0.0912], ["H", "9d", 0.5, 0, 0.5], ["Br", "3a", 0, 0, 0], ["Br", "9e", 0.5, 0, 0], ["Cl", "3b", 0, 0, 0.5]]}}, "notes_on_the_results": {"notes": ["The CsH in the mixture lies 7 meV per atom below a measured form, which is in space group Fm-3m (COD 9008622).", "No moments survive from a start with parallel spins.", "Whether the band gap is direct is left open, since the calculated cell is nearly 4 copies of a smaller one, whose bands it folds together."], "on_the_method": {"known_error": "On compounds with a large volume per atom in our tests, it missed measured formation enthalpies by 0.06 eV per atom and volumes by 1.7% on average. Its competing phases and elements may have used any of our builds. Put on one zero, their energies agreed within 0.13 meV per atom in nine of ten, but about one magnetic run in fifty ended in another state."}}, "run_times": {"relaxation_and_ground_state": ["The learned potential PET-MAD, first guess at the structure, which DFT may not use (16 atoms): 12 s on 4 vCPUs (Intel Xeon).", "r²SCAN+rVV10 single point (16 atoms, 16 k-points, spin-polarised): 15 s on 4 vCPUs (Intel Xeon).", "r²SCAN+rVV10 relaxation, 2 runs (16 atoms): 12 s (16 k-points, 6 steps) and 15 s (4×4×4 k-mesh, 2 steps) on 16 vCPUs (Intel Xeon).", "r²SCAN+rVV10 single point with band energies, 2 runs (16 atoms, 16 k-points): 7 s (bands at 22 k-points) and 17 s (bands at 26 k-points) on 16 vCPUs (Intel Xeon).", "Together these used 15 vCPU-minutes."]}}